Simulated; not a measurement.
{"formula": "LaCu2Au", "space_group": "Cmcm", "property": "plasma frequency and Fermi velocity", "method": {"name": "r²SCAN", "program": "The DFT code and BoltzTraP2 26.3.1", "known_error": "In our tests on 28 metals, its plasma frequencies missed the measured ones by 13% in the median and were mostly too high, most of all in the magnets Fe and FeSn, at 1.7 and 2.6 times the measured."}, "notes": ["BoltzTraP2 interpolated the bands from 561 irreducible k-points. The sums over the Fermi surface are at 300 K, without spin–orbit coupling. The plasma frequency is Drude's, unscreened. All electrons are taken to have one mean free path λ, which isn't calculated. Correlations that make electrons heavier are left out."], "structure": {"cell": {"a": 4.505, "b": 10.323, "c": 6.633}, "sites": [["La", "4c", 0, 0.0974, 0.25], ["Cu", "8f", 0, 0.387, 0.0656], ["Au", "4c", 0, 0.8014, 0.25]], "relaxed_in": "r²SCAN", "starting_structure": "a calculated one from the Alexandria database"}, "values": {"plasma_frequency_eV": 4.14, "rms_fermi_velocity_1e5_m_per_s": 5.12, "resistivity_times_mean_free_path_1e-16_ohm_m2": 15.8, "lowest_plasma_frequency_eV": 3.28, "highest_plasma_frequency_eV": 4.51, "resistivity_times_mean_free_path_along_best_axis_1e-16_ohm_m2": 13.7, "resistivity_times_mean_free_path_along_worst_axis_1e-16_ohm_m2": 22.1}, "ground_state": {"method": "r²SCAN", "program": "dft", "energy_above_hull_meV_per_atom": 63, "magnetic_order": "none"}, "notes_on_the_results": {"notes": ["The plasma frequency is 4.51 eV along c, 4.51 along a and 3.28 along b, with a root mean square of 4.14. On their own k-mesh, these sums have 0.48 states per eV and atom at the Fermi level.", "The resistivity times λ is 13.7 × 10⁻¹⁶ Ω m² along c, 14.1 along a and 22.1 along b, with a harmonic mean of 15.8."]}, "run_times": {"this_property": ["r²SCAN single point with band energies (8 atoms, 300 k-points, bands at 90 k-points): 26 s on 4 vCPUs (Intel Xeon).", "r²SCAN single point with band energies, 4 runs (8 atoms, 300 k-points): from 13 s (bands at 240 k-points) to 14 s (bands at 320 k-points) on 16 vCPUs (AMD EPYC), summing to 54 s.", "BoltzTraP2, band interpolation and Boltzmann transport, 3 runs (8 atoms, 5 bands): from 4 s (90 irreducible k-points) to 7 s (561 irreducible k-points) on 4 vCPUs (Intel Xeon), summing to 16 s.", "Together these used 17 vCPU-minutes."]}}